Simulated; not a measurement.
{"formula": "Na3Ag3HgCl8", "space_group": "R-3m", "property": "spin–orbit splittings at the band edges", "method": {"name": "r²SCAN with spin–orbit coupling", "program": "dft", "known_error": "In our tests on 11 semiconductors with no atom heavier than tellurium, r²SCAN's split-off energies were typically 5% under the measured ones (in Carrier and Wei, arXiv:cond-mat/0403409), while its gaps are usually too narrow, and its spin splittings have had only one test against measurement (Sakano et al., arXiv:1205.3005)."}, "notes": ["The bands, and so the gap, were made self-consistent with spin–orbit coupling, with no atom moved.", "The crystal has an inversion, which with time reversal keeps every level twofold, so no band's spins are split.", "The remaining notes are on the crystal's structure and ground state.", "r²SCAN puts Cu's and Ag's filled d levels too high, so such a compound's gap is typically 1 to 2 eV too narrow, and can close."], "values": {"r²SCAN_gap_without_the_coupling_eV": 2.35, "r²SCAN_gap_with_the_coupling_eV": 2.31, "valence_top_at": "Γ", "conduction_bottom_at": "Γ", "valence_spin_splitting_meV": 0, "valence_spin_splitting_coefficient_α_eV_Å": 0, "conduction_spin_splitting_meV": 0, "conduction_spin_splitting_coefficient_α_eV_Å": 0}, "structure": {"cell": {"a": 7.943, "c": 19.138}, "sites": [["Na", "9d", 0.5, 0, 0.5], ["Ag", "9e", 0.5, 0, 0], ["Hg", "3b", 0, 0, 0.5], ["Cl", "6c", 0, 0, 0.2498], ["Cl", "18h", 0.1595, 0.8405, 0.5816]], "relaxed_in": "r²SCAN", "starting_structure": "a calculated one from the Alexandria database"}, "ground_state": {"method": "r²SCAN", "program": "dft", "energy_above_hull_meV_per_atom": 11, "magnetic_order": "none"}, "notes_on_the_results": {"notes": ["Without the coupling, neither edge is a threefold level that lies clear of the other bands, so no split-off energy is given.", "The remaining notes are on the crystal's structure and ground state.", "The crystal's relaxation began in space group C2/m with 15 atoms in the primitive cell, and ended within 0.03 Å of the higher symmetry of space group R-3m."]}, "run_times": {"this_property": ["r²SCAN+SOC single point with band energies (15 atoms, 3×3×3 k-mesh, with a search for the band edges over many further k-points): 6 s on 16 vCPUs (AMD EPYC)."]}}